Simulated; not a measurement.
{"material": "Al0.67Sc0.33N with Ca on 6.25% of the cation sites and compensating vacancies on 2.08% of the N sites, stress-free", "series": ["Wurtzites with 3 Ca on cation sites and 1 anion vacancy, in a cell of 48 formula units, stress-free: the host changes", "Al0.67Sc0.33N with 3 X on cation sites and 1 anion vacancy, in a cell of 48 formula units, stress-free: the element X changes", "Al0.67Sc0.33N with 3n Ca on cation sites and n anion vacancies, in a cell of 48 formula units, stress-free: the number n changes"], "method": "Plane-wave PAW DFT in our DFT code, with static nuclei, in a neutral periodic cell of 48 formula units, Al29Sc16Ca3N47. Structures were searched with the learned potential PET-MAD, which also proposed the steps, and relaxed on r²SCAN+rVV10's forces at the k-point (¼, ¼, ¼). Values in r²SCAN, PBEsol and LDA are each relaxed again in that functional, on its own lattice, and HSE06's are single points on the r²SCAN+rVV10 structures. Energies, gaps and charges are taken on four k-points that include Γ, after a search for lower electronic states, which also tries spin in the main method, and in the others if the gap is narrow. A gap is between the last filled and the first empty level there, a defect's included. The smooth cutoff is centred at 570 eV, or 510 eV in HSE06. The cell's size and c/a are free, and it keeps its hexagonal shape. The cations are in one fixed quasi-random arrangement. Coordinations are Hoppe's effective ones, with their weighted bond lengths. The dopants' and vacancies' sites aren't searched again in the reversed state, so it can differ in energy. Uniform reversal is a climbing elastic band on which the columns of atoms along c are held in step. The atoms are otherwise free. A barrier is its top over the starting state. That top wasn't tested for a second unstable direction, so a lower way may lie beside it. The polarisation is half the charge that a reversal moves along c, by Berry phases. Those phases, and the images' and the reversed state's energies, are at (¼, ¼, ¼). The steepest slope is the field along c at which the band's own path would run downhill throughout. Nothing is relaxed in a field, so it only estimates the intrinsic coercive field. Real films switch by nuclei and moving walls, at lower fields. The free path holds no atoms, and its barrier depends on the cell's size. It was searched with PET-MAD, on which its way between the saddles rests. The other methods have only the saddle that is highest in the main one.", "known_errors": ["The checks against measurements give mean differences, for r²SCAN+rVV10 unless another method is named. Our marks were set beforehand. A value's is in brackets, and changes between compositions or stresses have to be within 50% of their size, with 80% going the right way.", "The polarisation, against the remanent one of AlScN, AlBN, AlYN, AlGdN, GaScN and ZnMgO films: 7% off on 15 values (mark 10%); the changes are 37% off; 6 of 6 go the right way. This met our marks.", "The steepest slope of a uniform reversal's energy against its polarisation, in stress-free cells, against alloy films' coercive fields: 4.0 times as large on 9 values (mark 50%). This missed our marks. In clamped AlScN it's 6 times. Films switch by nuclei and moving walls.", "That slope's relative changes, against those of coercive fields: the changes are 39% off; 12 of 14 go the right way. This met our marks.", "Barriers have no measured values. Other dopants weren't checked, nor the effects of vacancies.", "VASP's r²SCAN+rVV10 differs by 1% on 6 barriers (of 228 meV per formula unit on average).", "In undoped crystals, on 24 barriers (of 409 meV per formula unit on average), the differences from the RPA are 3% for r²SCAN+rVV10, 4% for r²SCAN, 8% for PBEsol, 4% for LDA and 2% for HSE06.", "The free path is searched twice, the second time harder, and the lower sound one is kept. ", "Our DFT code warns that the Berry phases' mesh is coarse, but 2×2×4 k-points changed 7 polarisations by 0.2% at most.", "Another quasi-random arrangement of the dopants changed 12 uniform barriers by 4% on average, and 19 meV per formula unit at most."], "starting_state": {"r²SCAN+rVV10": {"a_A": 3.316, "c_A": 4.969, "c_over_a": 1.498, "mean_u": 0.407, "least_and_most_buckling_of_a_column_A": [-0.08, 0.61], "volume_per_cation_site_A3": 23.66, "by_element": {"Al": {"coordination": 3.9, "bond_A": 1.906, "bader_charge_e": 2.48}, "Sc": {"coordination": 4.0, "bond_A": 2.089, "bader_charge_e": 1.87}, "Ca": {"coordination": 3.8, "bond_A": 2.297, "bader_charge_e": 1.43}, "N": {"coordination": 3.7, "bond_A": 1.957, "bader_charge_e": -2.26}}}, "gap_eV": {"r²SCAN+rVV10": 2.72, "HSE06": 3.43}}, "uniform_reversal": {"by the layered hexagonal structure": {"motion": "Each buckled layer flattens, and buckles the other way.", "barrier_meV_per_formula_unit": {"r²SCAN+rVV10": 71.8, "r²SCAN": 79.1, "PBEsol": 46.5, "LDA": 41.4, "HSE06": 70.8}, "polarisation_uC_per_cm2": {"r²SCAN+rVV10": 93.5, "r²SCAN": 94.5, "PBEsol": 91.0, "LDA": 90.6}, "steepest_slope_as_a_field_there_and_back_MV_per_cm": {"r²SCAN+rVV10": [13.7, 9.1], "r²SCAN": [14.6, 10.5], "PBEsol": [9.8, 5.6], "LDA": [9.2, 4.6]}, "reversed_state's_energy_meV_per_formula_unit": {"r²SCAN+rVV10": 25.2, "r²SCAN": 25.1, "PBEsol": 22.9, "LDA": 23.3}, "r²SCAN+rVV10": {"anions'_mean_travel_against_the_cations_A": 0.919, "effective_charge_of_an_anion_over_that_travel_e": -3.07, "images": {"charge_switched_uC_per_cm2": [0.0, 5.7, 13.2, 23.8, 38.9, 60.1, 91.7, 131.1, 145.8, 159.9, 171.8, 180.6, 187.1], "energy_meV_per_formula_unit": [0.0, 4.8, 18.3, 39.4, 61.3, 71.3, 63.6, 66.9, 64.2, 54.8, 40.9, 29.4, 25.2], "largest_force_left_eV_per_A": 0.04}}, "top": {"r²SCAN+rVV10": {"a_A": 3.452, "c_A": 4.429, "c_over_a": 1.283, "mean_u": 0.4687, "least_and_most_buckling_of_a_column_A": [-0.09, 0.19], "volume_per_cation_site_A3": 22.86, "by_element": {"Al": {"coordination": 4.1, "bond_A": 1.946, "bader_charge_e": 2.5}, "Sc": {"coordination": 4.6, "bond_A": 2.111, "bader_charge_e": 1.87}, "Ca": {"coordination": 4.2, "bond_A": 2.264, "bader_charge_e": 1.4}, "N": {"coordination": 4.1, "bond_A": 2.0, "bader_charge_e": -2.27}}}, "gap_eV": {"r²SCAN+rVV10": 1.29, "HSE06": 1.93}}}}, "lowest_free_path_found": {"search": "PET-MAD relaxed 10 paths, towards 1 reversed state. The one that was kept, by its r²SCAN+rVV10 top, began as the route by the layered hexagonal structure, taken as a moving front. It has 3 high summits in PET-MAD, of which r²SCAN+rVV10 refined 1.", "barrier_meV_per_formula_unit": {"r²SCAN+rVV10": 62.3, "r²SCAN": 70.3, "HSE06": 61.3}, "r²SCAN+rVV10": {"barrier_eV_per_cell": 2.99, "barrier_over_the_lowest_uniform_one": 0.87, "columns_at_the_top": {"under a fifth of the way": 1, "on their way": 23, "over four fifths of the way": 0}}, "top": {"r²SCAN+rVV10": {"a_A": 3.476, "c_A": 4.341, "c_over_a": 1.249, "mean_u": 0.4887, "least_and_most_buckling_of_a_column_A": [-0.07, 0.2], "volume_per_cation_site_A3": 22.71, "by_element": {"Al": {"coordination": 4.3, "bond_A": 1.965, "bader_charge_e": 2.5}, "Sc": {"coordination": 4.7, "bond_A": 2.118, "bader_charge_e": 1.87}, "Ca": {"coordination": 4.4, "bond_A": 2.273, "bader_charge_e": 1.4}, "N": {"coordination": 4.3, "bond_A": 2.016, "bader_charge_e": -2.27}}}, "gap_eV": {"r²SCAN+rVV10": 1.22, "HSE06": 1.88}}}, "changes": {"from": "AlN with Sc on 33.3% of the cation sites, stress-free", "the barrier to uniform reversal by the layered hexagonal structure, in meV per formula unit": {"r²SCAN+rVV10": -10.0, "r²SCAN": -12.1, "PBEsol": -6.2, "LDA": -4.6, "HSE06": -9.5, "methods_agree_on_the_sign": "yes"}, "the barrier on the lowest free path found, in meV per formula unit": {"r²SCAN+rVV10": 2.3, "r²SCAN": 12.2, "HSE06": 4.4, "methods_agree_on_the_sign": "yes among these, but there is no value in PBEsol and LDA"}, "the polarisation that reverses by the layered hexagonal structure, in μC/cm²": {"r²SCAN+rVV10": -17.0, "r²SCAN": -16.8, "PBEsol": -17.4, "LDA": -18.0, "methods_agree_on_the_sign": "yes"}}, "r²SCAN+rVV10_structure_at_the_top_by_the_layered_hexagonal_structure": {"cell_A": [[10.357, 0.0, 0.0], [0.0, 11.959, 0.0], [0.0, 0.0, 8.859]], "fractional_positions": {"Al": "0.9969 0.0054 0.9894; 0.1603 0.2399 0.9836; 0.9977 0.1574 0.2390; 0.9950 0.0035 0.4821; 0.1542 0.2424 0.4916; 0.9938 0.1587 0.7348; 0.1922 0.3944 0.7392; 0.1597 0.9238 0.2349; 0.9916 0.4887 0.4478; 0.9904 0.6971 0.7214; 0.1586 0.9247 0.7363; 0.3317 0.1662 0.2430; 0.5034 0.4098 0.2449; 0.5063 0.2463 0.4852; 0.3361 0.4948 0.9911; 0.4991 0.7574 0.9810; 0.5026 0.9228 0.2399; 0.5061 0.7573 0.4900; 0.5003 0.9179 0.7316; 0.8394 0.2362 0.9879; 0.6657 0.1592 0.2430; 0.6655 0.0013 0.4908; 0.8328 0.2372 0.4866; 0.6715 0.1613 0.7315; 0.8290 0.9280 0.2441; 0.6684 0.5048 0.4834; 0.8177 0.7613 0.4929; 0.6646 0.6788 0.7331; 0.8337 0.9296 0.7246", "Sc": "0.1718 0.3986 0.2414; 0.0059 0.4913 0.0014; 0.1613 0.7527 0.9796; 0.1657 0.7557 0.4851; 0.3271 0.9992 0.9865; 0.5006 0.2482 0.9878; 0.3315 0.9986 0.4788; 0.3330 0.1652 0.7266; 0.5070 0.4161 0.7263; 0.3404 0.6715 0.2298; 0.3344 0.4968 0.4787; 0.3386 0.6683 0.7341; 0.6668 0.0002 0.9784; 0.8226 0.3970 0.2317; 0.8316 0.7637 0.9756; 0.6616 0.6760 0.2329", "Ca": "0.9916 0.6727 0.2511; 0.8449 0.4117 0.7264; 0.6704 0.5045 0.9802", "N": "0.9950 0.9996 0.2222; 0.1627 0.2297 0.2184; 0.9984 0.1627 0.4658; 0.1468 0.4065 0.4877; 0.0005 0.0019 0.7101; 0.1494 0.2455 0.7183; 0.0011 0.1623 0.9690; 0.1759 0.4050 0.9549; 0.0019 0.4867 0.2347; 0.1746 0.7668 0.2157; 0.9850 0.6468 0.5077; 0.1512 0.9254 0.4617; 0.1590 0.7653 0.7180; 0.9929 0.6530 0.9227; 0.1492 0.9251 0.9674; 0.3340 0.0036 0.2255; 0.5006 0.2442 0.2320; 0.3284 0.1791 0.4698; 0.5094 0.4081 0.4701; 0.3293 0.9899 0.7168; 0.5136 0.2399 0.7110; 0.3216 0.1707 0.9685; 0.4840 0.4138 0.9679; 0.3411 0.4888 0.2224; 0.4978 0.7693 0.2144; 0.3457 0.6738 0.4711; 0.5107 0.9157 0.4702; 0.3247 0.4933 0.7153; 0.5073 0.7605 0.7153; 0.3413 0.6595 0.9704; 0.4941 0.9118 0.9605; 0.6633 0.0014 0.2240; 0.8318 0.2241 0.2255; 0.6654 0.1617 0.4681; 0.8360 0.4072 0.4704; 0.6629 0.0003 0.7136; 0.8339 0.2243 0.7091; 0.6780 0.1701 0.9664; 0.8535 0.3920 0.9847; 0.6562 0.4968 0.2392; 0.8220 0.7751 0.2203; 0.6646 0.6765 0.4736; 0.8308 0.9250 0.4748; 0.6642 0.5217 0.6997; 0.8269 0.7684 0.7101; 0.6580 0.6901 0.9603; 0.8444 0.9329 0.9563"}}, "notes_on_the_results": {"doubts": ["In PBEsol and LDA no saddle was found near the free path's top, so it has no value there."]}, "run_times": ["one route's r²SCAN+rVV10 relaxations and elastic bands in our DFT code, with starts and steps from PET-MAD (95 atoms): 1,671 s on 8 vCPUs (Intel Xeon).", "a search for paths with PET-MAD, and its r²SCAN+rVV10 saddles in our DFT code, 2 runs (95 atoms): 2,345 to 5,409 s each on 16 vCPUs (Intel Xeon).", "r²SCAN+rVV10 single points in our DFT code, with a search for lower electronic states and Bader charges (95 atoms): 1,042 s on 8 vCPUs (Intel Xeon).", "the phases, bands and saddle relaxed again in r²SCAN, in our DFT code, with steps from PET-MAD (95 atoms): 1,764 s on 8 vCPUs (Intel Xeon).", "r²SCAN single points in our DFT code, with a search for lower electronic states (95 atoms): 511 s on 8 vCPUs (Intel Xeon).", "the phases, bands and saddle relaxed again in PBEsol, in our DFT code, with steps from PET-MAD (95 atoms): 695 s on 8 vCPUs (Intel Xeon).", "PBEsol single points in our DFT code, with a search for lower electronic states (95 atoms): 174 s on 8 vCPUs (Intel Xeon).", "the phases, bands and saddle relaxed again in LDA, in our DFT code, with steps from PET-MAD (95 atoms): 576 s on 8 vCPUs (Intel Xeon).", "LDA single points in our DFT code, with a search for lower electronic states (95 atoms): 202 s on 8 vCPUs (Intel Xeon).", "HSE06 single points in our DFT code, with a search for lower electronic states (95 atoms): 100 s on one H100.", "r²SCAN+rVV10 single points in our DFT code, with a search for lower electronic states and Berry phases (95 atoms): 555 s on 8 vCPUs (Intel Xeon).", "r²SCAN single points in our DFT code, with a search for lower electronic states and Berry phases (95 atoms): 508 s on 8 vCPUs (AMD EPYC).", "PBEsol single points in our DFT code, with a search for lower electronic states and Berry phases (95 atoms): 242 s on 8 vCPUs (Intel Xeon).", "LDA single points in our DFT code, with a search for lower electronic states and Berry phases (95 atoms): 209 s on 8 vCPUs (Intel Xeon)."]}